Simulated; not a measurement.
{"formula": "Ag2AlBSe4", "space_group": "I-4", "property": "point defect", "of": {"defect": "B on Al's site"}, "method": {"name": "r²SCAN supercell at one k-point, searched from several starting structures in PBEsol, corrected for its size, and set against HSE06's band edges", "program": "VASP 6.6.1, with our DFT code for the band edges and the permittivity, and pydefect 0.10.1 for the correction"}, "notes": ["Charges from +2 to −2 were calculated, in a supercell of 48 atoms whose images lie 10.6 Å apart. There, at one mean-value k-point, away from Γ, VASP relaxed 17 defect structures with PBEsol, and then, with r²SCAN, the best at each charge that the defect held. A relaxation stops, often at its first step in the second functional, once it is predicted to gain under 4 meV more in the first or 8 meV in the second, and that gain is counted. One that runs out of steps may have up to 50 meV left. The size correction (after Kumagai and Oba) uses a static permittivity of 8.7 to 9.8 by axis.", "An electron that might trap itself beside it wasn't sought. Only the nearest neighbours are listed, so longer bonds may be left out.", "The remaining notes are on the crystal's structure and ground state.", "r²SCAN puts Cu's and Ag's filled d levels too high, so such a compound's gap is typically 0.6 to 1.1 eV too narrow, and can close."], "caution": "Some of these results are doubtful; see the notes after them.", "structure": {"cell": {"a": 5.87, "c": 10.145}, "sites": [["Ag", "2a", 0, 0, 0], ["Ag", "2c", 0, 0.5, 0.25], ["Al", "2b", 0, 0, 0.5], ["B", "2d", 0, 0.5, 0.75], ["Se", "8g", 0.191, 0.2773, 0.635]], "relaxed_in": "r²SCAN", "starting_structure": "a calculated one from the Alexandria database"}, "values": {"stable_charges": null, "transition_levels": null, "formation_energy_with_fermi_level_at_valence_band_top_eV": null, "formation_energy_with_fermi_level_in_mid_gap_eV": null}, "ground_state": {"method": "r²SCAN", "program": "our DFT code", "energy_above_hull_meV_per_atom": 37, "magnetic_order": "none"}, "notes_on_the_results": {"notes": ["The band edges are HSE06's, by our DFT code, 2.4 eV apart. Aligned by the mean electrostatic potential, HSE06's valence-band top lies 0.41 eV below r²SCAN's, and its conduction-band bottom 0.17 eV above r²SCAN's, whose gap is 1.78 eV with the supercell's settings. Unless it is said below, a deep level stays put while those edges move, so its depth changes by that edge's shift.", "The defect's levels aren't settled, since at a charge of −2 the whole cell rearranged. Started from the same rearrangement, the perfect supercell gains nothing that matters in PBEsol, so the rearrangement is the defect's own, and reaches too far for this cell.", "The study goes on without counting those runs of the defect, so none of the numbers below is settled. The states that are counted give no level in the gap.", "At a charge of 0, it has 4 Se at 2.13 Å, where Al had 4 Se at 2.40 Å.", "Formation energy, not settled: 0.48 eV with the Fermi level in mid-gap (0.48 eV at the valence-band top and 0.48 eV at the conduction-band bottom), under the conditions of growth that favour the defect most, with chemical potentials, counted from the elements at 0 K, of −0.37 eV for B and −2.59 eV for Al, in equilibrium with solid BSe from our own calculations, solid BSe₂ from the Materials Project, solid Ag₉AlSe₆ from the Materials Project and solid AgAlSe₂ from the Materials Project. These energies put the crystal 37 meV per atom above its competing phases of other formulas, so it is taken as level with them, which narrows the chemical potentials' range or fixes them.", "At a charge of −2 at least one starting structure didn't settle, or rearranged the whole cell, and is left out.", "These further numbers aren't settled. Another state at a charge of −2 isn't counted, since the whole cell rearranged. If it is counted, then by r²SCAN's own states, at 0, −1 and −2, the uncounted state at a charge of −2 misses being stable by 0.18 eV."], "on_the_method": {"known_error": "This sort of defect wasn't checked systematically, but donors' levels deeper than 0.1 eV were 0.4 eV from measured ones on average, and anion vacancies' 0.6 eV; formation energies were 0.5 eV off for Schottky and Frenkel pairs, nearly all in halides, and a like calculation of neutral oxygen vacancies was 0.8 eV off."}}, "run_times": {"this_property": ["Our DFT code, r²SCAN single point (8 atoms, 4×4×4 k-mesh): 5 s on 4 vCPUs (AMD EPYC 9R45).", "Our DFT code, HSE06 single point with band energies (8 atoms, 4×4×4 k-mesh, bands at 1 k-point): 47 s on 16 vCPUs (AMD EPYC).", "Our DFT code, r²SCAN single point with band energies (8 atoms, 5×5×5 k-mesh, bands at 4 k-points): 10 s on 4 vCPUs (AMD EPYC).", "Our DFT code, r²SCAN DFPT Γ-point phonons, permittivity and Born charges with their ground state (8 atoms, 5×5×5 k-mesh, further k-points of its own for the field's response): 48 s on 16 vCPUs (AMD EPYC).", "pydefect, finite-size charge corrections, 16 runs: 2 to 3 s each on 4 vCPUs (AMD EPYC), summing to 45 s.", "Its runs, timed or not, include those on the perfect crystal, and any on an element, but not those behind its hull of competing phases."]}}